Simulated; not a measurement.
{"formula": "Ca4RhO6", "space_group": "R-3c", "property": "electric field gradients and quadrupole couplings", "method": {"name": "r²SCAN", "program": "dft", "known_error": "In our tests on 74 crystals, none a known magnet or with a U, 83 quadrupole couplings lay typically 10% from the measured ones, but small ones can be far off, and in four salts with nearly degenerate d orbitals Fe's Mössbauer splittings were mostly 1.6 to 3 times too large."}, "notes": ["The gradients are for atoms at rest. Vzz is the tensor's principal value of largest size. A coupling is the size of eQVzz/h, for the isotope's tabulated quadrupole moment Q (Stone, IAEA, INDC(NDS)-0833, 2021). A site's number counts its element's sites in the structure's order.", "The remaining notes are on the crystal's structure and ground state.", "Without a U, r²SCAN can turn an insulating oxide or halide with moments into a metal.", "r²SCAN can give a metal moments that are too large, or that the real one lacks, and can choose the wrong order."], "caution": "Some of these results are doubtful; see the notes after them.", "structure": {"cell": {"a": 9.282, "c": 11.134}, "sites": [["Ca", "6a", 0, 0, 0.25], ["Ca", "18e", 0.364, 0, 0.25], ["Rh", "6b", 0, 0, 0], ["O", "36f", 0.0315, 0.1911, 0.3961]], "relaxed_in": "r²SCAN", "starting_structure": "a calculated one from the Alexandria database"}, "values": {"sites": {"Ca1": {"Vzz_1e21_V_per_m2": -5.51, "asymmetry": 0.11, "isotope": "43Ca", "quadrupole_coupling_size_MHz": 5.44, "highest_NQR_line_MHz": 1.16}, "Ca2": {"Vzz_1e21_V_per_m2": -2.43, "asymmetry": 0.03, "isotope": "43Ca", "quadrupole_coupling_size_MHz": 2.4, "highest_NQR_line_MHz": 0.513}, "Rh": {"Vzz_1e21_V_per_m2": -14.9, "asymmetry": 0.45}, "O": {"Vzz_1e21_V_per_m2": 8.76, "asymmetry": 0.15, "Vzz_axis": "towards a neighbouring Rh", "isotope": "17O", "quadrupole_coupling_size_MHz": 5.42, "highest_NQR_line_MHz": 1.62}}}, "ground_state": {"method": "r²SCAN", "program": "dft", "energy_above_hull_meV_per_atom": 15, "magnetic_order": "ferromagnetic", "kind_of_order_is_decided_in_this_method": false}, "notes_on_the_results": {"notes": ["Among the atoms of O, Vzz lies along 6 different directions.", "By Löwdin's projections, O's p orbital along the axis of Vzz holds 1.52 electrons, and the two across it 1.74 each on average. These counts move charge from anions to cations, so they compare only between sites with like neighbours, and to about 0.03 electron. In our tests such counts followed large changes of a gradient, but not always those of about 10%.", "At Ca1, Ca2 and Rh, a coarser mesh of k-points may change the gradient by up to a quarter, or by 0.04 × 10²¹ V/m² where it is small.", "The gradients are those of the magnetic state, whose order, uneven filling of the orbitals or slight distortion can give a site a gradient or an asymmetry that the structure's symmetry forbids. Where it makes a site's atoms differ, the largest is given. Vzz runs from +7.56 to +8.76 at O and from −2.43 to −2.23 at Ca2. An NQR line leaves out the hyperfine field of that order, which would split it.", "The remaining notes are on the crystal's structure and ground state.", "The magnetic order is undecided, since the lowest states are too close to rank with confidence.", "A distortion to a lower symmetry strains the crystal by up to 0.9% and shifts atoms by up to 0.03 Å, which is averaged out in the structure that is given.", "The ground state leaves out spin–orbit coupling, which is strong on Rh, and can change or remove the moments, and with them the order and any gap."]}, "run_times": {"this_property": ["r²SCAN single point with electric field gradients, 2 runs (44 atoms, spin-polarised): 2.4 min (112 k-points) and 4.5 min (200 k-points) on 16 vCPUs (AMD EPYC).", "r²SCAN single point (44 atoms, 160 k-points, spin-polarised): 6.0 min on 16 vCPUs (Intel Xeon).", "Together these used 3.4 vCPU-hours."]}}